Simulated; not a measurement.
{"formula": "Ti3Zn2In2", "space_group": "Cmmm", "property": "magnetic moments under pressure", "method": {"name": "r²SCAN, from cells of slightly less and more volume with the shape and atoms relaxed, at 0 K", "program": "dft", "known_error": "In our tests of r²SCAN on three strongly magnetic metals, the net moment's fall with pressure was within 12% of the measured one in two of them, but three times too small in YFe₂, and in 29 crystals whose d ln m/d ln V was 1 or more, another meta-GGA found no magnetic order in half, and typically differed by a factor of two in the rest."}, "notes": ["The remaining notes are on the crystal's structure and ground state.", "r²SCAN can give a metal moments that are too large, or that the real one lacks, and can choose the wrong order."], "values": {"log_moment_slope_with_log_volume": 3.41, "hydrostatic_bulk_modulus_GPa": 103}, "structure": {"cell": {"a": 4.255, "b": 19.197, "c": 2.972}, "sites": [["Ti", "2a", 0, 0, 0], ["Ti", "4i", 0, 0.1584, 0], ["Zn", "4j", 0, 0.2815, 0.5], ["In", "4j", 0, 0.4209, 0.5]], "relaxed_in": "r²SCAN", "starting_structure": "a calculated one from the Alexandria database"}, "ground_state": {"method": "r²SCAN", "program": "dft", "energy_above_hull_meV_per_atom": 24, "magnetic_order": "antiferromagnetic"}, "notes_on_the_results": {"notes": ["With 2% less and more volume (steps of 0.02 in ln V), and the shape and atoms relaxed, in the same magnetic order, the pressure changes by +2.16 and −1.95 GPa, which is a bulk modulus of 103 GPa. Each 1% of volume changes a by 0.33%, b by 0.32% and c by 0.35%.", "The integral of the spin density's size, which is 0.37 μB per atom, changes by −6.52% when squeezed and by +7.12% when stretched, so d ln m/d ln V is 3.41."]}, "run_times": {"this_property": ["r²SCAN relaxation in a fixed cell, 7 runs (14 atoms, 360 k-points, spin-polarised): from 20 s (2 steps) to 1.7 min (3 steps) on 16 vCPUs, summing to 5.4 min."]}}